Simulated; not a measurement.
{"material": "amorphous Si₅₄B₂₁Al₁₆Y₉ oxynitride with 47% N", "nominal_atomic_percent": {"Al": 6.58, "B": 8.63, "N": 27.68, "O": 31.22, "Si": 22.19, "Y": 3.7}, "how_its_cells_were_made": "The learned potential PET-MAD-S 1.6 cooled 6 melts of about 101 atoms (starting temperature 3900 to 4300 K) at 110 to 120 K/ps, with its pressure corrected to DFT's, to 45% of their starting temperature, and then to 300 K in a few ps. VASP, in r²SCAN+rVV10 without spin, then relaxed each glass's atoms and volume at 0 K. Springs kept the hot anions from pairing. So fast a quench leaves more disorder than a real glass has, and the composition may really crystallise or unmix.", "caution": "Some of these results are doubtful; see the notes after them.", "cell": "Number 6 of 6. One cell's values scatter about the glass's.", "atoms_in_the_cell": {"Al": 7, "B": 8, "N": 28, "O": 31, "Si": 23, "Y": 3}, "structure": {"method": "A learned potential's quench, last relaxed in r²SCAN+rVV10 by our DFT code.", "cubic_cell_side_angstrom": 10.694, "positions_angstrom": {"Al": [[4.79, 3.61, 4.65], [7.69, 7.35, 1.69], [4.6, 8.34, 8.61], [4.62, 7.77, 1.71], [2.85, 1.96, 2.87], [6.97, 6.77, 7.19], [1.37, 5.81, 7.07]], "B": [[2.13, 0.34, 7.81], [6.66, 4.83, 2.47], [3.46, 6.8, 10.19], [8.85, 2.97, 0.36], [0.88, 3.64, 3.92], [2.42, 2.2, 5.48], [3.38, 10.15, 2.11], [8.14, 0.67, 1.13]], "N": [[4.43, 7.9, 4.77], [6.05, 3.61, 6.0], [1.04, 9.5, 4.83], [5.12, 7.01, 7.4], [1.52, 3.28, 2.66], [4.76, 6.84, 0.13], [1.14, 2.84, 5.19], [3.66, 3.05, 9.57], [1.1, 10.07, 8.26], [9.92, 0.74, 5.7], [6.42, 4.11, 3.56], [7.26, 7.9, 5.42], [2.06, 1.12, 6.54], [6.91, 5.67, 1.44], [6.05, 10.12, 4.36], [8.97, 6.98, 2.96], [9.99, 2.8, 1.23], [5.45, 1.43, 10.05], [2.78, 0.12, 3.05], [2.27, 6.85, 5.56], [7.97, 10.62, 9.08], [10.61, 4.73, 4.01], [8.27, 5.59, 5.22], [8.74, 3.28, 5.51], [3.34, 8.93, 7.23], [3.59, 2.19, 4.65], [7.9, 1.87, 0.34], [7.29, 2.69, 8.43]], "O": [[0.17, 5.44, 1.45], [7.78, 8.26, 0.19], [5.74, 9.25, 9.43], [1.11, 7.3, 7.95], [0.06, 0.82, 3.17], [8.84, 9.84, 4.04], [7.74, 8.16, 8.14], [7.21, 0.0, 1.88], [1.06, 0.88, 0.56], [6.19, 7.92, 2.71], [3.91, 5.08, 4.5], [9.42, 0.17, 1.1], [3.04, 8.03, 9.57], [4.04, 9.37, 1.34], [1.27, 3.74, 10.46], [2.75, 5.69, 10.1], [2.21, 4.54, 7.89], [0.89, 7.15, 3.38], [3.44, 6.84, 2.59], [6.23, 4.92, 9.56], [10.57, 5.07, 6.73], [3.98, 1.95, 1.59], [5.02, 1.56, 7.36], [7.89, 1.47, 3.83], [7.37, 1.13, 6.32], [10.62, 2.08, 7.92], [8.7, 4.05, 10.19], [7.9, 5.4, 7.85], [3.12, 0.53, 8.72], [10.0, 7.59, 5.44], [5.02, 4.08, 0.94]], "Si": [[0.44, 1.79, 6.44], [10.46, 6.07, 2.88], [7.33, 4.2, 5.03], [2.44, 4.23, 9.44], [3.42, 6.54, 4.15], [10.62, 1.21, 1.62], [0.65, 3.88, 1.26], [9.72, 4.68, 5.48], [4.58, 2.64, 0.31], [3.89, 7.57, 6.37], [6.01, 8.44, 4.34], [6.41, 2.35, 7.02], [10.44, 10.44, 4.34], [4.28, 1.65, 8.82], [8.6, 7.13, 4.64], [1.95, 8.61, 8.24], [7.1, 1.39, 9.6], [8.56, 1.69, 5.29], [0.87, 7.86, 4.86], [7.34, 9.05, 9.52], [7.62, 4.3, 8.97], [7.39, 10.65, 3.5], [5.67, 5.41, 0.27]], "Y": [[3.49, 10.43, 5.09], [10.43, 0.65, 9.51], [8.23, 9.72, 6.65]]}}, "density": {"method": "The volume that VASP's r²SCAN+rVV10 gave after the learned potential's quench.", "known_error": "It was 4% from the measured density (root mean square) in 45 oxide glasses and dense films.", "g_per_cm3": 2.82}, "thermal_conductivity": {"method": "Calculated by the harmonic theory of Allen and Feldman, in r²SCAN+rVV10 without spin, by our plane-wave PAW DFT code. That relaxed the cell's atoms again at its volume, to 0.003 eV/Å, and found its force constants by perturbation theory, at 500 eV and Γ. They were interpolated to 4×4×4 wavevectors, with the long-ranged forces of the Born charges. A mode's diffusivity sums its couplings to the others by the heat flux, and we gave that sum's delta function a Gaussian's standard deviation of 1.7 meV, which is four spacings of the lower half of the modes. The modes have Bose–Einstein statistics, and the structure is frozen at every temperature. Anharmonicity, the long free paths of sound waves, any electrons' heat and a film's interfaces are left out.", "known_error": "It usually reads low, and it failed its check on films. For about 55 bulk oxide glasses at room temperature, it gave a median 0.8 of the measured value, and 0.65 to 1.1 for eight in ten. About a quarter of those were measured as diffusivities, which we multiplied by our own heat capacities. For 19 oxide and nitride films the median was 0.8 too, but that range was 0.5 to 1.6, and it predicted the changes between one laboratory's films no better than assuming none. In–Zn and In–Ga–Zn oxides read 0.45 to 0.75, and no oxide of Hf or Zr could be checked. Other temperatures are nearly unchecked, and the cold values can be much lower still, as Si₃N₄'s was at 100 K.", "at_300_k_w_per_m_k": 0.873, "along_x_y_and_z_at_300_k_w_per_m_k": [0.848, 0.915, 0.856], "by_temperature_w_per_m_k": {"100 K": 0.376, "150 K": 0.556, "200 K": 0.691, "250 K": 0.794, "300 K": 0.873, "400 K": 0.981, "500 K": 1.05, "600 K": 1.09}}, "dielectric_response": {"method": "Perturbation theory in r²SCAN+rVV10 by our DFT code, on a shifted 2×2×2 mesh, with the ions' part from the harmonic modes at Γ. One soft mode can dominate that part in a cell.", "known_error": "These weren't themselves checked against measurements. In 356 oxide cells both constants were a median 2% above those of a method in VASP, whose static constant erred by about 25% against measured oxides. That one was 1.6 to 1.8 times too high for five of nine films with much La or Zr, and only 0.4 to 0.6 of the four highest measured constants, those of Nb₂O₅, SrTa₂O₆, LaLuO₃ and a bismuth borate.", "electronic_dielectric_constant": 3.16, "static_dielectric_constant": 8.18, "mean_born_charges_e": {"Al": 2.82, "B": 2.03, "N": -2.19, "O": -1.85, "Si": 3.14, "Y": 3.48}}, "notes_on_the_results": {"caution": ["In this cell, as last relaxed in r²SCAN+rVV10 by our DFT code, boron has only two neighbours within 2 Å at 2 of 8 sites. The learned potential's fast quench often leaves such atoms, which a real glass needn't have. In r²SCAN+rVV10, cells with them typically have a harmonic mode at 1,800 to 2,100 cm⁻¹, which cells without them lack."]}, "run_times": ["r²SCAN+rVV10 relaxation, perturbation theory with a field and Allen–Feldman sums in our DFT code (100 atoms): 407 s on 16 vCPUs (AMD EPYC)."]}